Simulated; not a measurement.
{"material": "amorphous Ge₄₈As₂₀S₂₀Se₁₂", "family": "selector and phase-change alloys", "design": {"base": "Ge", "second": "S", "second_percent": 20, "third": "Se", "third_percent": 12, "fourth": "As", "fourth_percent": 20}, "nominal_atomic_percent": {"As": 20.0, "Ge": 48.0, "S": 20.0, "Se": 12.0}, "method": "One cell of this glass, which learned potentials quenched from the melt and DFT then relaxed. One cell's values scatter about the glass's. The melts were cooled under a load, which was chosen to bring six trial glasses near their measured densities. So fast a quench leaves more disorder than a real glass has, and the composition may really crystallise or unmix. The cells were relaxed in r²SCAN+rVV10 at one k-point, without spin, first by VASP and then more tightly by our DFT code, which moved this cell's atoms by up to 0.20 Å. The density, the neighbours, the spectrum and HSE06's levels are our DFT code's, of the cells as it left them. The moduli, the formation energy and any dielectric constant are VASP's, of the cells as VASP had left them. A cell counts as relaxed if no force is over 0.15 eV/Å. A learned potential proposes how the ions follow a strain or a field, and directions in which it slides are pinned. That can leave one cell's modulus a fifth too high. The moduli are Voigt's averages, an upper bound. Neighbours are counted within 0.4 Å of the sum of their covalent radii but not across four-membered rings, and their means are over the atoms. The mean bond length averages each kind of bond's median. The formation energy is from the elements' crystals and molecules, whose runs had their own cutoff and k-meshes, with no correction. The electrons' responses are plain r²SCAN's. The spectrum is our DFT code's, of independent electrons on a 2×2×2 mesh, with the empty bands raised by HSE06's shift. Tauc's line is fitted where α is 100,000 to 400,000 per cm. The index is at 1550 nm, from that spectrum alone. The index leaves out the defects' absorption, below the Tauc gap or under 0.25 eV in r²SCAN. A nearly gapless cell's index can be a fifth from the others'. In plain r²SCAN this cell's gap is 0.27 eV at Γ, but 0.08 eV on the spectrum's mesh, so a gap at Γ overstates its band gap.", "check_against_measurements": {"summary": "Against measurements on chalcogenide films and glasses, this method's mean error, and its root-mean-square error in a change, were: density 3% low and 4% (32 cases, and 1 with no value); Young's modulus 14% low and 20% (32 cases); index 7% high and 11% (18 cases); dielectric constant κ 4% high and 24% (8 cases, and 2 with no value); Tauc gap 22% low and 29% (27 cases). Over amorphous materials of all sorts, they were 1% high and 2% for 50 bond lengths, and 1% high and 13% for 53 coordination numbers. Between like materials the Tauc gap did no better than predicting no change. There were too few cases to judge dielectric constant κ. No formation energy or thermal conductivity was compared. The check didn't have our DFT code's relaxation, spectra and levels, so the errors with those are untested.", "properties": {"density": {"bar": "met", "least_change_taken_as_resolved": "10%"}, "Young's modulus": {"bar": "missed, with an error in a change of 20%, against a bar of 13% and 44% for predicting no change", "least_change_taken_as_resolved": "22%"}, "refractive index": {"bar": "missed, with an error in a change of 11%, against a bar of 3.5% and 22% for predicting no change", "least_change_taken_as_resolved": "13%"}, "mean bond length": {"bar": "missed, with an error in a change of 2.7% among films, against a bar of 2% and 22% for predicting no change", "least_change_taken_as_resolved": "4%"}, "mean coordination number": {"bar": "missed, with an error in a change of 13% (15% among films), against a bar of 10% and 69% for predicting no change", "least_change_taken_as_resolved": "17%"}}, "failed": {"Tauc gap, between like materials": "an error in a change of 29%, against a bar of 9% and 24% for predicting no change"}}, "atoms_in_the_cell": {"As": 20, "Ge": 48, "S": 20, "Se": 12}, "density_g_per_cm3": 4.42, "youngs_modulus_gpa": null, "mean_coordination": 3.16, "mean_bond_length_angstrom": 2.414, "formation_energy_ev_per_atom": -0.046, "refractive_index": 3.389, "tauc_gap_ev": null, "bulk_modulus_gpa": null, "shear_modulus_gpa": null, "hse06_gap_between_levels_at_gamma_ev": 0.444, "failures": ["It gave no response to a field. As VASP had left it, its gap in r²SCAN is under 0.25 eV, which is too narrow for a finite field."], "structure_from_the_learned_potential": {"cubic_cell_side_angstrom": 13.602, "positions_angstrom": {"As": [[6.593, 6.801, 12.421], [5.656, 5.253, 10.715], [2.163, 6.543, 9.602], [7.167, 10.935, 3.541], [13.415, 9.056, 10.304], [2.233, 8.745, 10.797], [5.73, 1.172, 3.168], [4.047, 9.325, 0.499], [1.938, 12.581, 2.177], [6.991, 11.366, 1.116], [5.37, 7.153, 9.126], [12.154, 1.056, 1.388], [9.136, 2.569, 1.365], [2.668, 5.794, 0.045], [7.384, 2.719, 5.866], [2.507, 1.819, 0.601], [1.969, 1.319, 3.015], [9.55, 2.054, 4.883], [10.857, 0.595, 11.514], [3.409, 13.101, 0.252]], "Ge": [[9.23, 12.495, 1.101], [3.327, 11.467, 3.791], [11.462, 3.39, 1.056], [3.428, 0.02, 7.76], [3.237, 5.215, 11.373], [9.518, 13.452, 5.994], [0.669, 12.701, 9.688], [6.68, 8.558, 10.639], [0.345, 1.005, 13.353], [7.048, 6.031, 7.639], [10.525, 8.119, 2.94], [0.251, 9.061, 1.444], [9.04, 0.884, 13.202], [7.404, 0.657, 7.165], [3.402, 9.21, 2.862], [11.566, 4.017, 12.214], [8.214, 1.01, 3.146], [12.332, 5.188, 2.62], [7.098, 11.686, 9.66], [4.737, 6.984, 0.509], [9.192, 12.326, 3.654], [13.159, 1.169, 3.711], [11.695, 11.692, 11.43], [7.363, 0.58, 9.592], [7.587, 4.442, 1.072], [6.59, 1.415, 12.889], [8.945, 9.498, 12.938], [9.412, 1.908, 10.073], [12.038, 10.968, 6.689], [13.385, 6.557, 10.209], [3.576, 6.537, 5.756], [13.025, 3.589, 4.536], [8.915, 4.115, 7.181], [9.016, 8.857, 9.826], [5.681, 13.506, 1.06], [0.059, 9.45, 7.877], [3.193, 2.933, 4.99], [9.736, 8.222, 7.486], [1.932, 8.158, 13.248], [5.115, 6.121, 2.839], [10.933, 4.766, 5.658], [5.469, 12.568, 4.267], [8.938, 6.182, 13.399], [12.852, 2.079, 11.447], [1.673, 11.476, 5.605], [5.524, 12.809, 6.684], [1.71, 3.334, 9.05], [11.593, 6.6, 7.154]], "S": [[10.284, 8.109, 11.491], [7.976, 7.578, 6.264], [12.202, 7.273, 1.459], [5.833, 3.421, 0.051], [12.911, 5.821, 12.281], [5.372, 5.145, 6.384], [10.341, 2.555, 8.169], [10.066, 10.024, 6.198], [2.504, 3.127, 11.227], [10.289, 5.672, 3.603], [3.246, 5.184, 3.706], [1.18, 3.854, 5.872], [1.509, 8.1, 3.142], [2.13, 10.086, 7.308], [11.887, 5.422, 9.034], [9.255, 11.088, 9.897], [8.723, 8.01, 1.313], [5.864, 10.575, 11.192], [1.551, 13.549, 6.494], [0.077, 1.502, 9.417]], "Se": [[3.761, 2.353, 7.902], [13.155, 11.102, 4.59], [6.301, 10.76, 7.583], [5.122, 8.106, 4.219], [6.991, 4.845, 3.361], [9.299, 4.007, 11.326], [11.467, 13.172, 7.373], [5.532, 1.492, 10.747], [3.056, 12.74, 9.912], [10.87, 10.929, 0.157], [13.592, 7.565, 6.43], [0.432, 12.383, 12.296]]}}, "structure_relaxed_by_dft": {"cubic_cell_side_angstrom": 13.517, "positions_angstrom": {"As": [[6.557, 6.737, 12.391], [5.618, 5.279, 10.631], [2.157, 6.474, 9.502], [7.202, 10.826, 3.596], [13.335, 8.995, 10.277], [2.273, 8.687, 10.678], [5.651, 1.115, 3.072], [4.04, 9.281, 0.516], [1.862, 12.394, 2.123], [6.924, 11.158, 1.16], [5.236, 7.269, 9.16], [12.088, 0.901, 1.441], [9.105, 2.533, 1.333], [2.613, 5.804, 0.049], [7.291, 2.852, 5.876], [2.515, 1.715, 0.606], [1.987, 1.187, 2.998], [9.404, 2.238, 4.789], [10.743, 0.516, 11.408], [3.358, 12.875, 0.216]], "Ge": [[9.177, 12.291, 1.111], [3.285, 11.355, 3.757], [11.486, 3.292, 1.14], [3.395, 0.072, 7.727], [3.209, 5.175, 11.309], [9.546, 0.024, 5.9], [0.65, 12.579, 9.636], [6.647, 8.57, 10.675], [0.339, 0.889, 13.288], [6.878, 6.08, 7.687], [10.45, 8.108, 2.972], [0.282, 9.167, 1.411], [8.994, 0.809, 13.166], [7.36, 0.695, 7.031], [3.365, 9.108, 2.87], [11.461, 3.943, 12.199], [8.119, 1.058, 3.112], [12.504, 5.303, 2.461], [7.101, 11.642, 9.566], [4.705, 6.933, 0.55], [9.142, 12.342, 3.636], [13.11, 1.199, 3.692], [11.616, 11.531, 11.309], [7.325, 0.591, 9.459], [7.533, 4.391, 1.049], [6.53, 1.334, 12.804], [8.911, 9.377, 12.872], [9.352, 1.895, 9.962], [11.942, 10.922, 6.65], [13.298, 6.495, 10.146], [3.395, 6.461, 5.681], [13.068, 3.619, 4.355], [8.878, 4.26, 7.185], [8.975, 8.769, 9.773], [5.627, 13.3, 1.021], [0.041, 9.431, 7.849], [3.194, 2.855, 5.067], [9.649, 8.144, 7.411], [1.915, 8.168, 13.13], [5.097, 6.068, 2.859], [10.979, 4.629, 5.533], [5.436, 12.439, 4.212], [8.906, 6.133, 13.322], [12.736, 2.005, 11.426], [1.666, 11.415, 5.579], [5.461, 12.755, 6.618], [1.626, 3.333, 9.066], [11.498, 6.516, 7.053]], "S": [[10.289, 8.043, 11.418], [7.863, 7.538, 6.209], [12.074, 7.557, 1.349], [5.762, 3.342, 0.108], [12.82, 5.747, 12.231], [5.231, 5.156, 6.415], [10.272, 2.567, 8.081], [9.947, 10.018, 6.196], [2.485, 3.071, 11.188], [10.399, 5.66, 3.47], [3.235, 5.066, 3.653], [1.2, 3.791, 5.873], [1.473, 8.0, 3.076], [2.141, 10.037, 7.283], [11.812, 5.362, 8.967], [9.245, 11.02, 9.772], [8.619, 7.951, 1.33], [5.884, 10.645, 11.175], [1.519, 13.494, 6.468], [0.018, 1.473, 9.379]], "Se": [[3.745, 2.413, 7.857], [13.074, 11.029, 4.542], [6.28, 10.701, 7.502], [5.051, 8.047, 4.262], [7.005, 4.832, 3.366], [9.189, 3.931, 11.266], [11.45, 13.16, 7.307], [5.52, 1.508, 10.654], [3.037, 12.752, 9.901], [10.868, 10.805, 0.162], [13.476, 7.569, 6.384], [0.439, 12.199, 12.204]]}}, "structure_as_vasp_had_left_it": {"cubic_cell_side_angstrom": 13.538, "positions_angstrom": {"As": [[6.575, 6.733, 12.432], [5.654, 5.256, 10.676], [2.183, 6.507, 9.507], [7.282, 10.843, 3.573], [13.355, 9.022, 10.274], [2.272, 8.717, 10.703], [5.735, 1.112, 3.116], [4.03, 9.292, 0.511], [1.896, 12.437, 2.117], [6.935, 11.189, 1.125], [5.279, 7.229, 9.18], [12.101, 0.932, 1.377], [9.122, 2.541, 1.347], [2.624, 5.801, 0.045], [7.276, 2.769, 5.886], [2.539, 1.752, 0.584], [1.971, 1.223, 2.969], [9.442, 2.14, 4.884], [10.756, 0.565, 11.399], [3.402, 12.932, 0.219]], "Ge": [[9.22, 12.297, 1.06], [3.325, 11.4, 3.762], [11.485, 3.314, 1.059], [3.412, 0.074, 7.722], [3.227, 5.188, 11.319], [9.498, 13.455, 5.98], [0.657, 12.619, 9.627], [6.662, 8.555, 10.699], [0.359, 0.93, 13.261], [6.931, 6.105, 7.677], [10.456, 8.064, 2.999], [0.221, 9.085, 1.401], [8.986, 0.824, 13.165], [7.358, 0.669, 7.144], [3.359, 9.143, 2.869], [11.503, 3.998, 12.16], [8.218, 1.012, 3.144], [12.411, 5.239, 2.532], [7.052, 11.648, 9.61], [4.712, 6.939, 0.559], [9.281, 12.321, 3.632], [13.091, 1.183, 3.654], [11.631, 11.606, 11.236], [7.294, 0.579, 9.558], [7.549, 4.421, 1.096], [6.538, 1.432, 12.847], [8.931, 9.391, 12.863], [9.308, 1.946, 10.005], [11.984, 10.964, 6.662], [13.345, 6.525, 10.14], [3.459, 6.482, 5.74], [12.998, 3.578, 4.451], [8.823, 4.216, 7.184], [8.978, 8.792, 9.784], [5.684, 13.36, 1.028], [0.054, 9.444, 7.838], [3.174, 2.853, 5.03], [9.672, 8.182, 7.436], [1.92, 8.167, 13.156], [5.099, 6.085, 2.878], [10.895, 4.651, 5.594], [5.513, 12.437, 4.222], [8.931, 6.146, 13.373], [12.761, 2.038, 11.393], [1.691, 11.435, 5.577], [5.48, 12.756, 6.635], [1.644, 3.358, 9.041], [11.51, 6.536, 7.078]], "S": [[10.295, 8.02, 11.402], [7.898, 7.571, 6.209], [12.085, 7.37, 1.393], [5.743, 3.448, 0.143], [12.885, 5.79, 12.234], [5.322, 5.162, 6.39], [10.254, 2.62, 8.119], [9.985, 10.043, 6.208], [2.473, 3.092, 11.181], [10.302, 5.615, 3.517], [3.226, 5.105, 3.703], [1.176, 3.808, 5.862], [1.462, 8.026, 3.094], [2.16, 10.034, 7.274], [11.857, 5.364, 8.977], [9.218, 11.05, 9.813], [8.649, 7.989, 1.351], [5.857, 10.605, 11.209], [1.521, 13.511, 6.477], [0.024, 1.509, 9.344]], "Se": [[3.758, 2.423, 7.841], [13.11, 11.077, 4.543], [6.279, 10.693, 7.528], [5.051, 8.083, 4.272], [6.986, 4.822, 3.413], [9.203, 4.0, 11.299], [11.469, 13.185, 7.342], [5.482, 1.511, 10.709], [3.045, 12.78, 9.902], [10.901, 10.808, 0.046], [13.491, 7.568, 6.376], [0.437, 12.246, 12.208]]}}, "notes_on_the_results": {"why_null": "Values of tauc_gap_ev that aren't known to be sound are left out. Values of youngs_modulus_gpa, bulk_modulus_gpa and shear_modulus_gpa that aren't known to be sound are left out."}, "run_times": ["melt and quench on a learned NEP in LAMMPS, and an anneal on PET-MAD-S 1.6, 6 runs (100 atoms): 921 to 1,142 s each on 4 vCPUs (AMD EPYC, Intel Xeon).", "r²SCAN+rVV10 relaxation in our DFT code, 6 runs (100 atoms): 52 to 105 s each on 8 vCPUs (AMD EPYC).", "r²SCAN optical spectrum and HSE06 levels in our DFT code, 6 runs (100 atoms): 80 to 147 s each on 16 vCPUs (AMD EPYC)."]}